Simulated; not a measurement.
{"property": "migration barrier of a dopant or an impurity", "host": "NiSi", "host_structure": "orthorhombic", "guest": "Nb", "defect": "Nb on a site of Ni, paired with a vacancy of Ni", "definition": "The highest point of the lowest path that was found on which the guest can travel without end in at least one direction, counted from the defect's lowest form (a form is a relaxed local minimum). As for diffusion in equilibrium, the path needn't pass through that form, though a guest that starts there has to get out of it first. Only paths on which the vacancy stays within 4.3 Å of the guest's site count, so the path has any way that the vacancy needs round the guest as well as their exchange. At most one host atom may be on a site of another element, and it has to stay near the guest. It leaves out the energy to form the vacancy.", "method": "Plane-wave PAW DFT in our DFT code, on the host's r²SCAN lattice, with the supercell fixed and all atoms free. Forms were relaxed from many starts and joined by climbing-image elastic bands, in r²SCAN at 420 eV, in 96 sites with 2×2×2 k-points. In all it took 71 relaxations and 108 bands in r²SCAN. r²SCAN's barrier is from single points on the deciding structures, at 520 eV with 4×4×4 k-points. It has no spin polarisation. There is no zero-point, thermal, spin–orbit or added dispersion term.", "known_errors": "r²SCAN missed 10 measured activation energies of solutes in Cu and Al by 0.23 eV on average (at worst 0.56 too low). No other host was checked. The search can miss a lower form or path. A second one, with other random starts and twice the effort, moved 3 of 97 barriers by over 0.1 eV. VASP, on the same structures, came within 0.02 eV of 18 r²SCAN barriers of closed-shell defects in hosts with a gap, on average, and 0.11 at worst.", "migration_barrier_eV": {"r2SCAN": 1.97}, "r2SCAN_barrier_is_for_travel": "along [0 1 0]", "highest_hop_in_which_the_guest_moves": {"top_over_the_lowest_form_eV": {"r2SCAN": 1.07}, "top_over_its_own_lower_end_in_r2SCAN_as_relaxed_eV": 0.97}, "directions": {"about": "These are r²SCAN's as relaxed, and those by extent count from form A. Directions and planes are in the conventional cell, and stand for their equivalents, which together may span more dimensions than one path does. All but the lowest had a lighter search, and so are upper bounds.", "r2SCAN_barriers_by_extent_of_travel_eV": {"along [0 1 0]": 2.0, "in all three dimensions": 2.59}}, "path": {"about": "Structures and energies here are r²SCAN's as relaxed, before the final single points, and energies count from form A. A letter stands for all of a form's copies by symmetry, and a hop may be taken either way. Up to five of the lowest forms are listed, with those on the path. Other atoms than those named may lie well off their sites.", "forms": {"A": {"r2SCAN_energy_eV": 0.0, "is": "Nb 0.3 Å from a site of Ni, with a site of Ni empty 4.3 Å from its own. Nearest to the guest are 6 Si at 2.43 to 2.59 Å and 4 Ni at 2.59 to 2.88 Å."}, "B": {"r2SCAN_energy_eV": 0.0, "is": "Nb 0.4 Å from a site of Ni, with a site of Ni empty 4.2 Å from its own. Nearest to the guest are 6 Si at 2.51 to 2.68 Å, 4 Ni at 2.54 to 2.88 Å and 1 Si at 3.06 Å."}, "C": {"r2SCAN_energy_eV": 0.05, "is": "Nb on a site of Ni, with a site of Ni empty 4.1 Å from its own. Nearest to the guest are 6 Si at 2.42 to 2.58 Å and 4 Ni at 2.63 to 2.85 Å."}, "D": {"r2SCAN_energy_eV": 0.08, "is": "Nb 0.3 Å from a site of Ni, with a site of Ni empty 2.7 Å from its own. Nearest to the guest are 6 Si at 2.43 to 2.60 Å and 3 Ni at 2.65 to 2.83 Å."}, "E": {"r2SCAN_energy_eV": 0.08, "is": "Nb 0.4 Å from a site of Ni, with a site of Ni empty 2.6 Å from its own. Nearest to the guest are 6 Si at 2.44 to 2.58 Å, 2 Ni at 2.68 to 2.69 Å and 1 Ni at 2.97 Å."}, "F": {"r2SCAN_energy_eV": 1.42, "is": "Nb 0.4 Å from a site of Ni, with a site of Ni empty 2.7 Å from its own. Nearest to the guest are 7 Si at 2.48 to 2.74 Å and 3 Ni at 2.81 to 2.89 Å."}}, "hops": [{"hop": 1, "between": ["D", "F"], "largest_moves": "Ni by 2.1 Å", "r2SCAN_energies_along_it_eV": [0.08, 0.46, 1.51, 2.0, 1.83, 1.51, 1.42], "is_the_highest": true}, {"hop": 2, "between": ["D", "D"], "largest_moves": "Nb by 2.1 Å", "r2SCAN_energies_along_it_eV": [0.08, 0.21, 0.58, 1.05, 0.64, 0.2, 0.08]}], "a_sequence_of_hops_that_repeats": [1, 1, 2], "at_the_highest_saddle": "Nearest to the guest are 7 Si at 2.49 to 2.82 Å and 3 Ni at 2.78 to 2.83 Å.", "r2SCAN_top_of_the_lowest_path_found_that_passes_through_A_as_relaxed_eV": 2.47}, "r2SCAN_as_relaxed_by_sites_in_the_supercell_eV": {"96": 2.0}, "structures": {"about": "The cells are the host's r²SCAN ones. The atoms are those within 4.5 Å of the guest, in Å from it, as r²SCAN relaxed them. The saddle needn't lie beside the lowest form.", "space_group": "Pnma (62)", "conventional_cell_ang": [[5.101, 0.0, 0.0], [0.0, 3.352, 0.0], [0.0, 0.0, 5.566]], "supercell_ang": [[0.0, 0.0, -11.131], [0.0, -10.057, -5.566], [-10.202, 0.0, -5.566]], "lowest_form": ["Nb 0.00 0.00 0.00", "Si -1.98 0.13 -1.41", "Si 1.57 1.91 -0.34", "Si -1.14 -1.55 1.62", "Si 1.65 -1.94 -0.21", "Si -1.11 1.72 1.57", "Ni -0.24 -1.72 -1.92", "Si 0.71 0.08 2.49", "Ni 2.47 0.03 0.91", "Ni -0.24 1.90 -1.92", "Ni -2.74 0.10 0.88", "Si 0.69 0.10 -3.03", "Ni -0.19 -3.15 0.30", "Ni -0.16 3.36 0.29", "Si 3.25 0.12 -1.29", "Ni 2.31 -1.58 -2.52", "Ni 2.32 1.84 -2.54", "Si -1.88 -3.24 -1.26", "Si -3.69 -1.59 -0.36", "Ni -0.22 -1.60 3.78", "Si -3.68 1.80 -0.35", "Si -1.84 3.46 -1.25", "Si 0.83 -3.25 2.42", "Ni 2.31 -1.54 3.09", "Ni -2.84 -1.61 -2.58", "Ni -0.23 1.79 3.77", "Ni 2.31 1.76 3.07", "Ni -2.83 1.84 -2.58", "Ni -2.73 -3.24 0.95", "Si 0.73 3.47 2.50", "Ni 2.42 3.51 0.99", "Ni -2.81 -1.57 3.08", "Ni -2.70 3.44 0.95"], "highest_saddle": ["Nb 0.00 0.00 0.00", "Si 1.71 -1.79 -0.27", "Si -2.13 0.01 -1.29", "Si 1.70 1.79 -0.35", "Si -0.98 1.63 1.66", "Si -0.97 -1.63 1.69", "Si 0.84 0.00 2.48", "Ni 2.60 0.03 0.98", "Ni -2.64 -0.01 0.96", "Si 1.26 0.27 -2.51", "Ni -0.59 -0.72 -2.67", "Ni 0.00 3.23 0.36", "Ni 0.00 -3.25 0.41", "Si 3.48 0.03 -1.23", "Si -1.59 -3.21 -1.21", "Si -1.61 3.26 -1.22", "Ni 2.51 -1.72 -2.45", "Si -3.57 1.75 -0.24", "Si -3.57 -1.76 -0.27", "Ni 2.66 1.92 -2.46", "Ni -2.80 1.78 -2.47", "Ni -2.79 -1.78 -2.52", "Si -0.92 1.67 -3.70", "Ni -0.10 1.68 3.84", "Ni -0.10 -1.65 3.89", "Ni 2.43 1.68 3.14", "Ni 2.43 -1.67 3.16", "Ni -2.54 -3.34 1.03", "Ni -2.54 3.37 1.02", "Si 0.84 3.39 2.59", "Si 0.86 -3.38 2.62", "Ni 2.55 3.39 1.08", "Si 0.73 -3.09 -3.04", "Ni 2.54 -3.43 1.08", "Ni -2.64 -1.67 3.17", "Ni -2.64 1.70 3.16", "Si 0.83 3.21 -3.00"]}, "warnings_in_any_run_including_those_set_aside": {"cutoff_below_recommended": "The cutoff of 420 eV is below the recommended 500 eV.", "neb_end_point": "The last end point is at least 1.686 eV higher than another geometry on the same side of the energy maximum, so the barrier from this end point is underestimated."}, "run_times": ["a stretch of the search, which is many r²SCAN relaxations and elastic bands, in our DFT code, 9 runs (95 atoms): 1,451 to 6,487 s each on 16 vCPUs (AMD EPYC).", "r²SCAN single point, at the higher cutoff and on the finer mesh, in our DFT code, 7 runs (95 atoms): 184 to 229 s each on 16 vCPUs (AMD EPYC)."]}